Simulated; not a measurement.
{"material": "amorphous Hf₅₄Ti₄₆ oxide", "nominal_atomic_percent": {"Hf": 18.0, "O": 66.67, "Ti": 15.33}, "how_its_cells_were_made": "The learned potential PET-MAD-S 1.6 cooled 6 melts of about 100 atoms (starting temperature 3800 to 4400 K) at 84 to 96 K/ps, with its pressure corrected to DFT's, to 45% of their starting temperature, and then to 300 K in a few ps. VASP, in r²SCAN+rVV10 without spin, then relaxed each glass's atoms and volume at 0 K. Springs kept the hot anions from pairing. So fast a quench leaves more disorder than a real glass has, and the composition may really crystallise or unmix.", "cell": "Number 4 of 6. One cell's values scatter about the glass's.", "atoms_in_the_cell": {"Hf": 18, "O": 66, "Ti": 15}, "structure": {"method": "A learned potential's quench, last relaxed in r²SCAN+rVV10 by our DFT code.", "cubic_cell_side_angstrom": 10.392, "positions_angstrom": {"Hf": [[2.98, 10.11, 2.81], [2.29, 6.27, 7.56], [7.76, 4.36, 2.67], [4.28, 5.75, 10.21], [9.01, 9.64, 9.8], [1.5, 8.0, 0.18], [10.33, 2.65, 7.85], [9.24, 7.37, 7.68], [2.3, 5.38, 2.45], [1.74, 10.03, 7.48], [4.34, 4.92, 5.08], [3.22, 1.04, 10.22], [6.25, 5.59, 7.58], [1.26, 7.91, 4.81], [9.64, 9.82, 2.62], [6.51, 0.8, 4.25], [9.25, 2.19, 0.57], [4.94, 8.87, 9.31]], "O": [[7.38, 2.98, 0.58], [3.09, 6.95, 1.36], [7.0, 1.13, 8.91], [10.22, 8.9, 0.95], [2.45, 8.16, 6.73], [5.07, 0.2, 0.07], [6.05, 4.84, 9.73], [2.47, 4.71, 9.79], [9.31, 3.16, 2.35], [8.73, 1.62, 6.89], [5.61, 6.84, 0.99], [5.77, 7.08, 8.92], [9.8, 0.94, 4.03], [0.79, 6.2, 1.07], [6.91, 8.88, 0.01], [8.44, 9.32, 7.87], [1.42, 4.16, 7.6], [3.26, 9.97, 8.8], [0.26, 6.59, 6.32], [7.62, 2.55, 4.35], [6.26, 4.57, 5.78], [8.0, 5.69, 1.2], [4.41, 2.6, 9.38], [6.56, 7.11, 3.51], [1.18, 9.2, 3.21], [8.91, 7.58, 9.74], [4.48, 1.21, 4.12], [0.66, 3.54, 4.52], [2.51, 9.66, 0.87], [5.76, 9.24, 4.9], [1.03, 6.18, 3.81], [9.93, 3.67, 9.67], [6.05, 1.43, 2.27], [0.86, 1.32, 6.58], [2.64, 5.65, 5.74], [8.76, 5.22, 4.15], [8.33, 0.39, 1.01], [8.05, 5.9, 8.41], [9.8, 1.13, 9.26], [3.32, 3.6, 3.8], [7.93, 10.07, 5.51], [9.37, 8.26, 4.01], [3.23, 7.4, 9.26], [3.66, 3.08, 6.4], [1.95, 1.24, 3.88], [0.28, 9.29, 6.09], [5.55, 9.44, 7.52], [3.39, 1.55, 1.74], [4.09, 5.11, 8.02], [3.29, 0.15, 6.16], [0.66, 6.45, 8.89], [4.02, 4.33, 1.35], [7.81, 7.26, 6.2], [5.85, 4.03, 3.2], [6.9, 3.54, 7.88], [4.95, 6.88, 6.2], [9.28, 3.99, 6.51], [3.28, 8.53, 4.3], [1.97, 1.93, 8.8], [6.28, 1.53, 6.21], [4.9, 9.25, 2.29], [1.35, 3.71, 1.76], [7.49, 9.73, 3.02], [0.61, 9.03, 8.89], [0.32, 1.14, 1.65], [4.01, 6.08, 3.51]], "Ti": [[7.56, 3.13, 6.06], [6.42, 10.23, 1.39], [4.51, 2.98, 2.49], [3.11, 1.69, 5.22], [9.67, 0.43, 5.71], [4.42, 8.61, 5.88], [7.36, 6.66, 10.22], [0.68, 2.49, 2.96], [0.73, 5.03, 10.09], [5.01, 7.4, 2.62], [7.62, 8.18, 4.62], [7.05, 0.24, 7.35], [10.24, 5.02, 5.11], [6.31, 2.9, 9.46], [3.06, 3.39, 8.14]]}}, "density": {"method": "The volume that VASP's r²SCAN+rVV10 gave after the learned potential's quench.", "known_error": "It was 4% from the measured density (root mean square) in 45 oxide glasses and dense films.", "g_per_cm3": 7.38}, "thermal_conductivity": {"method": "Calculated by the harmonic theory of Allen and Feldman, in r²SCAN+rVV10 without spin, by our plane-wave PAW DFT code. That relaxed the cell's atoms again at its volume, to 0.003 eV/Å, and found its force constants by perturbation theory, at 500 eV and Γ. They were interpolated to 4×4×4 wavevectors, with the long-ranged forces of the Born charges. A mode's diffusivity sums its couplings to the others by the heat flux, and we gave that sum's delta function a Gaussian's standard deviation of 1.2 meV, which is four spacings of the lower half of the modes. The modes have Bose–Einstein statistics, and the structure is frozen at every temperature. Anharmonicity, the long free paths of sound waves, any electrons' heat and a film's interfaces are left out.", "known_error": "It usually reads low, and it failed its check on films. For about 55 bulk oxide glasses at room temperature, it gave a median 0.8 of the measured value, and 0.65 to 1.1 for eight in ten. About a quarter of those were measured as diffusivities, which we multiplied by our own heat capacities. For 19 oxide and nitride films the median was 0.8 too, but that range was 0.5 to 1.6, and it predicted the changes between one laboratory's films no better than assuming none. In–Zn and In–Ga–Zn oxides read 0.45 to 0.75, and no oxide of Hf or Zr could be checked. Other temperatures are nearly unchecked, and the cold values can be much lower still, as Si₃N₄'s was at 100 K.", "cautions": ["Some of these results are doubtful; see the notes after them."], "at_300_k_w_per_m_k": 0.926, "along_x_y_and_z_at_300_k_w_per_m_k": [0.897, 0.903, 0.978], "by_temperature_w_per_m_k": {"100 K": 0.403, "150 K": 0.591, "200 K": 0.738, "250 K": 0.847, "300 K": 0.926, "400 K": 1.03, "500 K": 1.08, "600 K": 1.12}, "notes_on_the_results": {"cautions": ["In this cell, some interpolated modes away from Γ are imaginary, and are left out."]}}, "dielectric_response": {"method": "Perturbation theory in r²SCAN+rVV10 by our DFT code, on a shifted 2×2×2 mesh, with the ions' part from the harmonic modes at Γ. One soft mode can dominate that part in a cell.", "known_error": "These weren't themselves checked against measurements. In 356 oxide cells both constants were a median 2% above those of a method in VASP, whose static constant erred by about 25% against measured oxides. That one was 1.6 to 1.8 times too high for five of nine films with much La or Zr, and only 0.4 to 0.6 of the four highest measured constants, those of Nb₂O₅, SrTa₂O₆, LaLuO₃ and a bismuth borate.", "electronic_dielectric_constant": 5.09, "static_dielectric_constant": 30.2, "mean_born_charges_e": {"Hf": 5.28, "O": -2.58, "Ti": 5.03}}, "run_times": ["r²SCAN+rVV10 relaxation, perturbation theory with a field and Allen–Feldman sums in our DFT code (99 atoms): 771 s on 16 vCPUs (AMD EPYC)."]}